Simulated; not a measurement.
{"material": "RuAl(110) on Zr-ended ZrB₂(0001) (aluminium diboride structure)", "family": "metal films on borides", "design": {"metal": "RuAl(110)", "substrate": "ZrB2(0001):Zr"}, "interface": "RuAl(110) on Zr-ended ZrB₂(0001) (aluminium diboride structure)", "metal_structure": "caesium chloride", "model": "A clean film on a clean face, at 0 K. It is strained to a common cell with at least six of its atoms to a layer, and never to a smaller one or a multiple of that, even where the two lattices match, so it usually meets the face at many different sites. The work of adhesion is the work to part them, or twice the metal's surface energy if that is less. The contact angle follows from it by the Young–Dupré equation.", "method": "r²SCAN+rVV10 with PAW at 450 eV, in the DFT code. The learned potential PET-MAD searched for the face's reconstruction and the film's placing, and DFT relaxed the lowest that it found, with the ceramic's lower half held and the film's outer layers rigid. There is no dipole correction. Each material's crystal and surface energy, and an insulator's band edges, were calculated once beforehand, and aren't among this design's timed runs.", "check_against_measurements": {"summary": "The work of adhesion was compared with published wetting, mostly read at second hand (Samsonov 1973, Passerone 2006 and 2007, and others). Nearly all is of liquid drops, whose works were divided by 0.78, the median ratio of the liquids' measured tensions to the calculated surface energies. On 18 pairs, changes were 1.21 J/m² off, against 1.36 for predicting none. All 18 were calculated to wet fully, though 13 were measured at over 90°, perhaps on oxidised faces. Each value is then twice the metal's surface energy, whatever the substrate. With one disputed pair, Cu on TiB₂, the method is no better than predicting no change. The height is unchecked. Those pairs are all on TiB₂, ZrB₂ and HfB₂, so the other borides are unchecked, as are films of Sb, Bi and compounds.", "properties": {"work of adhesion": {"bar": "missed, with an error in a change of 1.21 J/m² where at most 0.45 was allowed, and 55% of signs right where 80% were needed", "least_change_taken_as_resolved": "1.3 J/m²"}}}, "warnings": ["The film is perfectly ordered, and none of its elements is let gather at a face. Its contact angle is only formal."], "work_of_adhesion_J_per_m2": 4.66, "work_to_part_J_per_m2": 4.66, "work_to_part_before_sides_relax_J_per_m2": 4.91, "work_to_part_by_PET_MAD_J_per_m2": 4.23, "given_back_as_sides_relax_J_per_m2": {"film": 0.22, "ceramic": 0.03}, "contact_angle_degrees": 44, "metal_surface_energy_J_per_m2": 2.7, "ceramic_surface_energy_mean_of_both_faces_J_per_m2": 4.35, "first_layer_above_highest_ceramic_atom_angstrom": 2.47, "first_layer_to_nearest_ceramic_atom": {"Al–B": {"least_angstrom": 4.28, "mean_angstrom": 4.42, "film_atoms": 8, "film_atoms_near_the_least": 7, "near_means_within_angstrom": 0.35}, "Al–Zr": {"least_angstrom": 2.77, "mean_angstrom": 2.89, "film_atoms": 8, "film_atoms_near_the_least": 8, "near_means_within_angstrom": 0.35}, "Ru–B": {"least_angstrom": 4.09, "mean_angstrom": 4.18, "film_atoms": 8, "film_atoms_near_the_least": 8, "near_means_within_angstrom": 0.35}, "Ru–Zr": {"least_angstrom": 2.59, "mean_angstrom": 2.67, "film_atoms": 8, "film_atoms_near_the_least": 8, "near_means_within_angstrom": 0.35}}, "in_the_top_angstrom_of_a_cell_of_the_bare_face": "1 Zr", "area_angstrom2": 95.4, "film_principal_strains": [0.007, -0.0556], "angle_as_laid_between_film_shortest_in_plane_bond_and_face_shortest_repeat_degrees": 7.6, "k_mesh": [3, 2, 1], "crystals": ["RuAl is indexed in Pm-3m, with a = 2.977 Å, as DFT relaxed it. It started from the Crystallography Open Database's entry 1527371, which PET-MAD relaxed first."], "structure_relaxed_by_PET_MAD": {"cell_angstrom": [[6.328, 5.48, 0.0], [-7.91, 8.22, 0.0], [0.0, 0.0, 28.672]], "elements": ["B", "B", "B", "B", "B", "B", "B", "B", "B", "B", "B", "B", "B", "B", "B", "B", "B", "B", "B", "B", "B", "B", "Zr", "Zr", "Zr", "Zr", "Zr", "Zr", "Zr", "Zr", "Zr", "Zr", "Zr", "B", "B", "B", "B", "B", "B", "B", "B", "B", "B", "B", "B", "B", "B", "B", "B", "B", "B", "B", "B", "B", "B", "Zr", "Zr", "Zr", "Zr", "Zr", "Zr", "Zr", "Zr", "Zr", "Zr", "Zr", "B", "B", "B", "B", "B", "B", "B", "B", "B", "B", "B", "B", "B", "B", "B", "B", "B", "B", "B", "B", "B", "B", "Zr", "Zr", "Zr", "Zr", "Zr", "Zr", "Zr", "Zr", "Zr", "Zr", "Zr", "Al", "Al", "Al", "Al", "Al", "Al", "Al", "Al", "Ru", "Ru", "Ru", "Ru", "Ru", "Ru", "Ru", "Ru", "Al", "Al", "Al", "Al", "Al", "Al", "Al", "Al", "Ru", "Ru", "Ru", "Ru", "Ru", "Ru", "Ru", "Ru", "Al", "Al", "Al", "Al", "Al", "Al", "Al", "Al", "Ru", "Ru", "Ru", "Ru", "Ru", "Ru", "Ru", "Ru", "Al", "Al", "Al", "Al", "Al", "Al", "Al", "Al", "Ru", "Ru", "Ru", "Ru", "Ru", "Ru", "Ru", "Ru"], "positions_angstrom": [[0.001, 1.827, 5.5], [-1.581, 4.567, 5.5], [-3.163, 7.307, 5.5], [-4.745, 10.047, 5.5], [1.583, 4.567, 5.5], [0.001, 7.307, 5.5], [-1.581, 10.047, 5.5], [4.747, 4.567, 5.5], [3.165, 7.307, 5.5], [1.583, 10.047, 5.5], [-6.327, 7.307, 5.5], [-6.328, 9.134, 5.5], [-0.001, 3.654, 5.5], [-1.583, 6.394, 5.5], [-3.165, 9.134, 5.5], [3.163, 3.654, 5.5], [1.581, 6.394, 5.5], [-0.001, 9.134, 5.5], [-1.583, 11.874, 5.5], [4.745, 6.394, 5.5], [-3.165, 3.654, 5.5], [-4.747, 6.394, 5.5], [0.0, 0.0, 7.142], [-1.582, 2.74, 7.142], [-3.164, 5.48, 7.142], [-4.746, 8.22, 7.142], [1.582, 2.74, 7.142], [0.0, 5.48, 7.142], [-1.582, 8.22, 7.142], [-3.164, 10.96, 7.142], [3.164, 5.48, 7.142], [1.582, 8.22, 7.142], [0.0, 10.96, 7.142], [-0.0, 1.827, 8.954], [-1.582, 4.567, 8.954], [-3.164, 7.307, 8.954], [-4.746, 10.047, 8.954], [1.582, 4.567, 8.954], [-0.0, 7.307, 8.954], [-1.582, 10.047, 8.954], [4.746, 4.567, 8.954], [3.164, 7.307, 8.954], [1.582, 10.047, 8.954], [-6.328, 7.307, 8.954], [-6.328, 9.133, 8.954], [0.0, 3.653, 8.954], [-1.582, 6.393, 8.954], [-3.164, 9.133, 8.954], [3.164, 3.653, 8.954], [1.582, 6.393, 8.954], [0.0, 9.133, 8.954], [-1.582, 11.874, 8.954], [4.746, 6.393, 8.954], [-3.164, 3.653, 8.954], [-4.746, 6.393, 8.954], [0.002, -0.002, 10.732], [-1.581, 2.742, 10.721], [-3.166, 5.485, 10.727], [-4.747, 8.225, 10.738], [1.583, 2.742, 10.733], [-0.001, 5.484, 10.727], [-1.584, 8.224, 10.739], [-3.164, 10.96, 10.746], [3.166, 5.479, 10.727], [1.582, 8.221, 10.728], [-0.0, 10.959, 10.737], [-0.003, 1.833, 12.506], [-1.59, 4.575, 12.506], [-3.172, 7.313, 12.526], [-4.76, 10.062, 12.531], [1.576, 4.579, 12.514], [0.006, 7.306, 12.52], [-1.576, 10.041, 12.535], [4.755, 4.563, 12.511], [3.169, 7.304, 12.491], [1.591, 10.043, 12.516], [-6.326, 7.303, 12.52], [-6.336, 9.146, 12.523], [-0.007, 3.664, 12.5], [-1.588, 6.402, 12.5], [-3.172, 9.139, 12.53], [3.161, 3.662, 12.528], [1.587, 6.393, 12.512], [0.016, 9.123, 12.523], [-1.572, 11.868, 12.527], [4.756, 6.393, 12.508], [-3.157, 3.653, 12.503], [-4.746, 6.397, 12.514], [6.335, 5.467, 14.257], [-1.586, 2.734, 14.197], [-3.163, 5.505, 14.248], [-4.772, 8.246, 14.273], [1.527, 2.783, 14.29], [-0.04, 5.472, 14.247], [-1.574, 8.196, 14.239], [-3.164, 10.972, 14.248], [3.199, 5.512, 14.229], [1.644, 8.21, 14.281], [0.032, 10.928, 14.278], [5.806, 7.336, 16.799], [8.876, 10.046, 16.868], [3.766, 9.424, 16.782], [6.954, 12.204, 16.828], [1.784, 11.527, 16.82], [5.007, 14.27, 16.966], [-0.154, 13.502, 16.855], [2.971, 16.268, 17.015], [8.435, 7.59, 16.701], [5.057, 4.985, 16.596], [6.415, 9.71, 16.614], [3.119, 7.038, 16.574], [4.454, 11.818, 16.574], [1.13, 9.189, 16.648], [2.539, 13.858, 16.666], [-0.893, 11.203, 16.679], [7.336, 8.731, 18.879], [4.157, 6.013, 18.864], [5.373, 10.784, 18.854], [2.199, 8.063, 18.848], [3.408, 12.83, 18.896], [0.226, 10.125, 18.906], [1.42, 14.884, 18.932], [-1.773, 12.188, 18.911], [6.735, 6.343, 18.922], [9.892, 9.088, 18.979], [4.764, 8.394, 18.899], [7.928, 11.14, 18.926], [2.806, 10.45, 18.906], [5.975, 13.189, 18.957], [0.822, 12.505, 18.929], [3.992, 15.249, 19.002], [5.76, 7.369, 21.067], [8.924, 10.109, 21.067], [3.782, 9.424, 21.067], [6.946, 12.164, 21.067], [1.805, 11.479, 21.067], [4.969, 14.219, 21.067], [-0.172, 13.534, 21.067], [2.992, 16.274, 21.067], [8.331, 7.711, 21.067], [5.167, 4.971, 21.067], [6.353, 9.766, 21.067], [3.189, 7.026, 21.067], [4.376, 11.821, 21.067], [1.212, 9.081, 21.067], [2.398, 13.876, 21.067], [-0.766, 11.136, 21.067], [7.342, 8.739, 23.172], [4.178, 5.999, 23.172], [5.364, 10.794, 23.172], [2.2, 8.054, 23.172], [3.387, 12.849, 23.172], [0.223, 10.109, 23.172], [1.41, 14.904, 23.172], [-1.754, 12.164, 23.172], [6.749, 6.341, 23.172], [9.913, 9.081, 23.172], [4.771, 8.396, 23.172], [7.935, 11.136, 23.172], [2.794, 10.451, 23.172], [5.958, 13.191, 23.172], [0.816, 12.506, 23.172], [3.98, 15.246, 23.172]]}, "structure_relaxed_by_DFT": {"cell_angstrom": [[6.328, 5.48, 0.0], [-7.91, 8.22, 0.0], [0.0, 0.0, 28.672]], "elements": ["B", "B", "B", "B", "B", "B", "B", "B", "B", "B", "B", "B", "B", "B", "B", "B", "B", "B", "B", "B", "B", "B", "Zr", "Zr", "Zr", "Zr", "Zr", "Zr", "Zr", "Zr", "Zr", "Zr", "Zr", "B", "B", "B", "B", "B", "B", "B", "B", "B", "B", "B", "B", "B", "B", "B", "B", "B", "B", "B", "B", "B", "B", "Zr", "Zr", "Zr", "Zr", "Zr", "Zr", "Zr", "Zr", "Zr", "Zr", "Zr", "B", "B", "B", "B", "B", "B", "B", "B", "B", "B", "B", "B", "B", "B", "B", "B", "B", "B", "B", "B", "B", "B", "Zr", "Zr", "Zr", "Zr", "Zr", "Zr", "Zr", "Zr", "Zr", "Zr", "Zr", "Al", "Al", "Al", "Al", "Al", "Al", "Al", "Al", "Ru", "Ru", "Ru", "Ru", "Ru", "Ru", "Ru", "Ru", "Al", "Al", "Al", "Al", "Al", "Al", "Al", "Al", "Ru", "Ru", "Ru", "Ru", "Ru", "Ru", "Ru", "Ru", "Al", "Al", "Al", "Al", "Al", "Al", "Al", "Al", "Ru", "Ru", "Ru", "Ru", "Ru", "Ru", "Ru", "Ru", "Al", "Al", "Al", "Al", "Al", "Al", "Al", "Al", "Ru", "Ru", "Ru", "Ru", "Ru", "Ru", "Ru", "Ru"], "positions_angstrom": [[0.001, 1.827, 5.5], [-1.581, 4.567, 5.5], [-3.163, 7.307, 5.5], [-4.745, 10.047, 5.5], [1.583, 4.567, 5.5], [0.001, 7.307, 5.5], [-1.581, 10.047, 5.5], [4.747, 4.567, 5.5], [3.165, 7.307, 5.5], [1.583, 10.047, 5.5], [-6.327, 7.307, 5.5], [-6.328, 9.134, 5.5], [-0.001, 3.654, 5.5], [-1.583, 6.394, 5.5], [-3.165, 9.134, 5.5], [3.163, 3.654, 5.5], [1.581, 6.394, 5.5], [-0.001, 9.134, 5.5], [-1.583, 11.874, 5.5], [4.745, 6.394, 5.5], [-3.165, 3.654, 5.5], [-4.747, 6.394, 5.5], [0.0, 0.0, 7.142], [-1.582, 2.74, 7.142], [-3.164, 5.48, 7.142], [-4.746, 8.22, 7.142], [1.582, 2.74, 7.142], [0.0, 5.48, 7.142], [-1.582, 8.22, 7.142], [-3.164, 10.96, 7.142], [3.164, 5.48, 7.142], [1.582, 8.22, 7.142], [0.0, 10.96, 7.142], [0.0, 1.827, 8.954], [-1.582, 4.567, 8.954], [-3.164, 7.307, 8.954], [-4.746, 10.047, 8.954], [1.582, 4.567, 8.954], [0.0, 7.307, 8.954], [-1.582, 10.047, 8.954], [4.746, 4.567, 8.954], [3.164, 7.307, 8.954], [1.582, 10.047, 8.954], [-6.328, 7.307, 8.954], [-6.328, 9.133, 8.954], [0.0, 3.653, 8.954], [-1.582, 6.393, 8.954], [-3.164, 9.133, 8.954], [3.164, 3.653, 8.954], [1.582, 6.393, 8.954], [0.0, 9.133, 8.954], [-1.582, 11.874, 8.954], [4.746, 6.393, 8.954], [-3.164, 3.653, 8.954], [-4.746, 6.393, 8.954], [0.001, -0.004, 10.732], [-1.583, 2.741, 10.728], [-3.166, 5.487, 10.73], [-4.749, 8.224, 10.735], [1.581, 2.742, 10.729], [0.0, 5.484, 10.73], [-1.582, 8.224, 10.737], [-3.167, 10.962, 10.738], [3.161, 5.48, 10.733], [1.58, 8.223, 10.727], [-0.001, 10.96, 10.732], [-0.006, 1.832, 12.503], [-1.589, 4.577, 12.497], [-3.169, 7.316, 12.511], [-4.759, 10.057, 12.515], [1.574, 4.578, 12.503], [0.001, 7.314, 12.51], [-1.58, 10.048, 12.518], [4.748, 4.563, 12.505], [3.166, 7.303, 12.49], [1.589, 10.046, 12.505], [-6.331, 7.305, 12.515], [-6.336, 9.144, 12.512], [-0.009, 3.665, 12.492], [-1.588, 6.407, 12.501], [-3.171, 9.138, 12.515], [3.157, 3.656, 12.518], [1.582, 6.392, 12.504], [0.009, 9.131, 12.51], [-1.579, 11.871, 12.514], [4.747, 6.392, 12.497], [-3.162, 3.655, 12.498], [-4.746, 6.401, 12.512], [6.318, 5.46, 14.233], [-1.592, 2.738, 14.196], [-3.155, 5.504, 14.226], [-4.771, 8.255, 14.246], [1.523, 2.776, 14.256], [-0.046, 5.472, 14.228], [-1.576, 8.224, 14.229], [-3.174, 10.963, 14.23], [3.189, 5.508, 14.221], [1.636, 8.214, 14.252], [0.03, 10.931, 14.249], [5.816, 7.32, 16.758], [8.888, 10.016, 16.841], [3.766, 9.411, 16.75], [6.959, 12.201, 16.795], [1.781, 11.519, 16.77], [5.012, 14.257, 16.951], [-0.148, 13.485, 16.793], [2.98, 16.253, 16.989], [8.454, 7.57, 16.678], [5.062, 4.973, 16.58], [6.414, 9.699, 16.587], [3.139, 7.015, 16.571], [4.448, 11.809, 16.582], [1.129, 9.184, 16.631], [2.567, 13.836, 16.644], [-0.909, 11.191, 16.66], [7.342, 8.719, 18.839], [4.17, 6.003, 18.84], [5.376, 10.772, 18.823], [2.207, 8.054, 18.815], [3.411, 12.819, 18.876], [0.228, 10.117, 18.87], [1.428, 14.873, 18.894], [-1.768, 12.18, 18.88], [6.745, 6.333, 18.867], [9.893, 9.077, 18.943], [4.774, 8.385, 18.86], [7.934, 11.129, 18.882], [2.808, 10.44, 18.858], [5.986, 13.178, 18.923], [0.826, 12.496, 18.868], [3.996, 15.239, 18.964], [5.765, 7.362, 21.008], [8.929, 10.102, 21.008], [3.788, 9.417, 21.008], [6.952, 12.157, 21.008], [1.81, 11.472, 21.008], [4.974, 14.212, 21.008], [-0.167, 13.527, 21.008], [2.997, 16.267, 21.008], [8.336, 7.704, 21.008], [5.172, 4.964, 21.008], [6.359, 9.759, 21.008], [3.195, 7.019, 21.008], [4.381, 11.814, 21.008], [1.217, 9.074, 21.008], [2.404, 13.87, 21.008], [-0.76, 11.13, 21.008], [7.347, 8.732, 23.113], [4.183, 5.992, 23.113], [5.37, 10.787, 23.113], [2.206, 8.047, 23.113], [3.392, 12.842, 23.113], [0.228, 10.102, 23.113], [1.415, 14.897, 23.113], [-1.749, 12.157, 23.113], [6.754, 6.334, 23.114], [9.918, 9.074, 23.114], [4.777, 8.389, 23.114], [7.941, 11.13, 23.114], [2.799, 10.444, 23.114], [5.963, 13.184, 23.114], [0.822, 12.5, 23.114], [3.986, 15.24, 23.114]]}, "run_times": ["search of a film's placings with PET-MAD (163 atoms): 79 s on 16 vCPUs (AMD EPYC).", "r²SCAN+rVV10 relaxation of a slab, 5 runs (64 to 163 atoms): 56 to 288 s each on 16 vCPUs (AMD EPYC, Intel Xeon)."]}